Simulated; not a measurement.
{"formula": "LaRhIrSi2", "space_group": "I-4m2", "property": "optical response and colour of a metal", "method": {"name": "r²SCAN", "program": "dft", "known_error": "In our tests on 21 metals, its reflectance near 633 nm missed the measured one by 4 percentage points in the median, but by 19 to 28 in copper, TiN and AuAl₂, and in an earlier test by 38 in VN."}, "notes": ["The spectrum is that of independent particles, without local fields or spin–orbit coupling. The free electrons' damping isn't calculated, but taken as 0.1 eV. The transitions between bands are smeared by 0.1 eV, and their lifetimes, which would smooth peaks and dips, are left out.", "A reflectance is a flat surface's at normal incidence, and the colour is that of its mirror reflection in daylight. They and ε are means over polarisations. The film is free-standing and has that mean ε, and the sunlight is AM1.5G. The sphere is far smaller than the wavelength, and a value for a range is a mean over photon energy.", "r²SCAN misplaces the f levels of La, so the transitions from or to them are unreliable.", "The lowest plasmon is taken as the first energy at which ε₁ rises through zero with an ε₂ under 2, or under 5 if that zero is sharp. The strongest peak of energy loss can lie far higher. Over 8 eV ε₁ often grazes zero, so the plasmon can be many eV wide, and another zero could have counted. Its energy hasn't been tested against measurement."], "values": {"unscreened_plasma_energy_of_free_electrons_eV": 4.05, "least_unscreened_plasma_energy_over_polarisations_eV": 3.26, "polarisation_of_plasmon_and_onset": "along c", "lowest_plasmon_eV": 15.17, "interband_onset_eV": null, "reflectance_percent": {"450 nm": 42, "550 nm": 44, "633 nm": 46, "650 nm": 46}, "permittivity_at_633_nm": {"ε1": 3.7, "ε2": 16}, "interband_ε2": {"0.5 eV": 27, "0.75 eV": 32, "1 eV": 27, "1.25 eV": 19, "1.5 eV": 16, "2 eV": 15, "3 eV": 13, "5 eV": 9.3}, "colour_CIELAB": {"L*": 72, "a*": 1, "b*": 3, "C*": 3}, "sunlight_absorbed_by_an_opaque_piece_percent": 48, "daylight_through_a_10_nm_film_percent": 31, "width_of_hyperbolic_range_eV": 0.0, "absorption_of_a_small_sphere_in_water_um2_per_um3": {"400 to 700 nm": 16, "700 to 1350 nm": 6.9}, "mean_interband_ε2_from_800_to_2500_nm": 25}, "structure": {"cell": {"a": 4.121, "c": 10.39}, "sites": [["La", "2a", 0, 0, 0], ["Rh", "2c", 0, 0.5, 0.25], ["Ir", "2d", 0, 0.5, 0.75], ["Si", "4e", 0, 0, 0.3698]], "relaxed_in": "r²SCAN", "starting_structure": "a calculated one from the Alexandria database"}, "ground_state": {"method": "r²SCAN", "program": "dft", "energy_above_hull_meV_per_atom": 0, "magnetic_order": "none"}, "notes_on_the_results": {"notes": ["The free electrons' plasma energy is 4.05 eV (3.3 across c and 5.3 along c). The plasmon is given for light polarised along c, where the crystal conducts best. That polarisation's ε₁ first rises through zero at 1.81 eV, but with an ε₂ of 8.8 that is too damped to count as a plasmon. The lowest zero that is sharp, or has little loss, is the plasmon at 15.17 eV.", "Up to 8 eV, the mean ε₂ of the transitions between bands has local peaks of 32 at 0.8 eV and 10 at 4.6 eV. For light polarised along c, the ε₂ of the transitions between bands is already over 1 at 0.3 eV, the lowest energy that is looked at, so no onset is given. A clear window, in which it stays under 1 just above the plasmon, is looked for only where the plasmon lies under 5 eV.", "At 633 nm, depending on the polarisation, it reflects 48% across c and 40% along c, a contrast of 8 points.", "The absorption of a small sphere of it in water has no strong, clear peak between 0.5 and 5 eV, but rises to 44 μm² per μm³ by 5 eV. The sphere's plasmon needs ε₁ near −3.5 and a small ε₂.", "From 0.53 eV to 1.80 eV, ε₁ is negative for one polarisation and positive for another, and that is the widest of several such stretches. But to count as hyperbolic it has to be larger in size than ε₂ in both, and no such range is 0.05 eV wide. Within that stretch it comes nearest at 0.80 eV, where ε is 16 + 27i across c and −42 + 50i along c."]}, "run_times": {"this_property": ["r²SCAN single point with independent-particle optics (5 atoms, 864 k-points, 76 bands, k·p interpolation between the k-points): 68 s on 4 vCPUs (AMD EPYC)."]}}